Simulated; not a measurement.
{"formula": "LaSc4Mg5", "space_group": "P4/mmm", "property": "Bader charges", "method": {"name": "r²SCAN, with Bader's analysis of the density", "program": "our DFT code", "known_error": "In our tests on over 100 crystals, our DFT code's and VASP's mean charges of an element differed by 0.01 e in the median, and by about 0.3 e at most, in perchlorates, where our DFT code's match a calculation with all the electrons."}, "notes": ["Sites are numbered by element in the order of the structure's list, and are given only where an element's atoms differ by 0.05 e or more.", "A Bader charge is not an oxidation state: in a salt it's usually smaller, and in an alloy it also counts how the atoms share the space.", "Our own script averages the atoms' charges, and gives any maximum of the density on a bond between two like atoms of a non-metal or metalloid to those atoms.", "Electrons between the atoms, as in an electride, count as an atom's unless the density has a maximum there."], "caution": "The crystal's structure or ground state is in some doubt; see the notes after the results.", "values": {"mean_charges_e": {"La": 0.52, "Sc": 0.87, "Mg": -0.8}, "charges_of_unlike_sites_e": {"Sc1": 0.84, "Sc2": 0.9, "Mg1": -0.93, "Mg2": -0.73, "Mg3": -0.81}, "mean_basin_volumes_Å3": {"La": 32.3, "Sc": 18.8, "Mg": 28.2}}, "structure": {"cell": {"a": 3.6, "c": 19.179}, "sites": [["La", "1a", 0, 0, 0], ["Sc", "2g", 0, 0, 0.219], ["Sc", "2g", 0, 0, 0.406], ["Mg", "1d", 0.5, 0.5, 0.5], ["Mg", "2h", 0.5, 0.5, 0.1237], ["Mg", "2h", 0.5, 0.5, 0.3118]], "relaxed_in": "r²SCAN", "starting_structure": "a calculated one from the Alexandria database"}, "ground_state": {"method": "r²SCAN", "program": "our DFT code", "energy_above_hull_meV_per_atom": 30, "magnetic_order": "ferrimagnetic", "kind_of_order_is_decided_in_this_method": false}, "notes_on_the_results": {"notes": ["The remaining notes are on the crystal's structure and ground state.", "DFT often gives a metal weak moments that the real one lacks, so this one's may not be real."]}, "run_times": {"this_property": ["Our DFT code, r²SCAN single point with Bader charges (20 atoms, 200 k-points, spin-polarised): 2.8 min on 16 vCPUs (AMD EPYC)."]}}